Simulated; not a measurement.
{"formula": "Cr6GaAl", "space_group": "Pm-3", "property": "magnetocrystalline anisotropy and orbital moments", "method": {"name": "r²SCAN with spin–orbit coupling, in the projected form, by second variation, summed by tetrahedra, without the spins' canting", "program": "dft", "known_error": "On 20 ferromagnetic metals in our tests, given their measured structures and orders, it had the measured easy direction for 16 and the anisotropy constant within a factor of two for 10, but another order can reverse its sign. r²SCAN has no unique form for spins that can tilt. On 60 random magnets with small cells, in the DFT code but with smearing, older PAW data and coarser k-meshes, the spin–orbit part in its multicollinear form, which we trust less, differed from the projected form's by a median of 21%, and had the other sign for 6."}, "notes": ["The anisotropy is for 0 K, and includes the dipolar energy. We haven't tested the orbital moments against measurements.", "The remaining notes are on the crystal's structure and ground state.", "r²SCAN puts the magnetic metals Cr, Fe and Co too low in energy beside many of their compounds, so one that has been made can seem unstable, most of all where that element is among its competing phases.", "r²SCAN can give a metal moments that are too large, or that the real one lacks, and can choose the wrong order.", "r²SCAN's large moments on Cr made several metals' volumes over 5% too large in our tests."], "caution": "The crystal's structure or ground state is in some doubt; see the notes after the results.", "structure": {"cell": {"a": 4.869}, "sites": [["Cr", "6f", 0.2503, 0, 0.5], ["Ga", "1a", 0, 0, 0], ["Al", "1b", 0.5, 0.5, 0.5]], "relaxed_in": "r²SCAN", "starting_structure": "a guess, made by putting other elements into another crystal's structure, and relaxing or resizing it with learned potentials"}, "values": {"anisotropy_constant_MJ_per_m3": 0.35, "anisotropy_energy_meV_per_magnetic_atom": 0.042, "easy_axis": "[111]", "direction_is_clear_of_the_k_point_error": true, "orbital_moments_μB": {"spins along [111]": {"Cr": -0.011}, "spins along [2 −1 −1]": {"Cr": -0.011}}}, "ground_state": {"method": "r²SCAN", "program": "dft", "energy_above_hull_meV_per_atom": 106, "magnetic_order": "antiferromagnetic"}, "notes_on_the_results": {"notes": ["In the calculated order, spins are opposed in all of the Cr–Cr pairs at 2.43 Å and in half at 2.98 Å. The real crystal's pattern can be another.", "Spin–orbit coupling is added to the collinear state by second variation. In r²SCAN the spin moments within atomic spheres are Cr ±2.95 μB.", "The easy axis is [111]. Spins at right angles to it, along [2 −1 −1], cost 0.042 meV per magnetic atom more, so K = 0.349 MJ/m³, to within about 0.024 from the k-points and how they are summed. The order has less symmetry than the crystal, and these directions are for one of its domains.", "In meV per magnetic atom, the energy along [2 −1 −1] less that along [111] is made of +0.0092 from spin–orbit coupling in second variation with smearing, −0.0002 from removing the smearing and +0.0329 from the dipolar fields between the atoms (without a sample's shape). Half the change in each element's spin–orbit energy is Cr +0.0104, Ga −0.0012, Al −0.0003. That splits what two elements cause together equally between them, and would add up to the first part if second order were exact.", "Orbital moments are means over a site's atoms, projected on orthogonalised (Löwdin) atomic orbitals, in second variation, and positive where parallel to the atom's spin.", "The dipolar part is summed over the spin density of the run without spin–orbit coupling. It leaves out each atom's field on itself, taking an atom to be all the points that lie nearest to it. With touching spheres as the atoms, it would be +0.0318 meV per magnetic atom, in place of +0.0329.", "In its projected form, r²SCAN sees the spin density only along the direction that is being tested, so a tilt of the spins away from that direction has no exchange field. Symmetry lets the spins cant when they lie along some of these directions. The projected form leaves out the energy of that canting, which can exceed the whole anisotropy, and reverse its sign.", "The finest k-mesh has 3,456 points. The directions' energies are summed on it by tetrahedra, which have no smearing but converge more slowly with the k-mesh. The density, the spin and orbital moments and the elements' shares have a Gaussian smearing of 0.1 eV. The PAW data and the cutoff, of 528 eV, are the defaults of the DFT code.", "The remaining notes are on the crystal's structure and ground state.", "In its magnetic order, a distortion strains the crystal by up to 0.4% and shifts atoms by up to 0.09 Å, which is averaged out in the structure that is given."]}, "run_times": {"this_property": ["r²SCAN single point (8 atoms, 432 k-points, spin-polarised): 26 s on 4 vCPUs (Intel Xeon).", "NumPy and SciPy, dipolar sum over the spin density: 3 s on 4 vCPUs (Intel Xeon).", "r²SCAN single point with force-theorem magnetic anisotropy, continued from the converged state (8 atoms, 432 k-points, 3,456-point k-mesh for the non-self-consistent bands, spin-polarised): 5.0 min on 4 vCPUs (Intel Xeon).", "Together these used 22 vCPU-minutes."]}}